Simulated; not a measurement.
{"formula": "Sr2LaCu2GaO7", "space_group": "Ima2", "property": "relaxed structure and formation energy", "method": {"name": "r²SCAN", "program": "dft", "known_error": "On oxides and halides in our tests, it missed measured formation enthalpies by 0.07 eV per atom and volumes by 1% on average. Its competing phases and elements may have used any of our builds. Put on one zero, their energies agreed within 0.13 meV per atom in nine of ten, but about one magnetic run in fifty ended in another state."}, "notes": ["A learned potential took the relaxation's first steps, and DFT finished it. No distortion of lower symmetry was looked for, except any that an order of spins or orbitals brings, so the crystal may be unstable against one.", "The hull is built from a list of measured and predicted phases of these elements, in the same method. Most of those were relaxed by a learned potential and then loosely by DFT, which in a few left the potential's cell as it was.", "In our tests the cohesive energies of 22 transition metals missed by 0.4 eV per atom on average, and a compound carries its elements' errors in proportion.", "A label such as O1 counts that element's sites, in the structure's order.", "Our list of phases has no other structure of this formula, so none was compared.", "r²SCAN can choose the wrong magnetic order, or give one to a crystal that really has none."], "caution": "Some of these results are doubtful; see the notes after them.", "structure": {"cell": {"a": 23.091, "b": 5.568, "c": 5.45}, "sites": [["Sr", "8c", 0.1532, 0.0179, 0], ["La", "4a", 0, 0, 0.0038], ["Cu", "8c", 0.078, 0.5012, 0.0041], ["Ga", "4b", 0.25, 0.5707, 0.9656], ["O", "4b", 0.25, 0.6263, 0.6219], ["O", "8c", 0.0679, 0.2481, 0.2528], ["O", "8c", 0.071, 0.7502, 0.7547], ["O", "8c", 0.1777, 0.0481, 0.5291]], "relaxed_in": "r²SCAN", "before_relaxation": {"source": "a calculated one from the Materials Project", "space_group": "Ima2", "cell": {"a": 23.321, "b": 5.628, "c": 5.494}, "sites": [["Sr", "8c", 0.1535, 0.0202, 0], ["La", "4a", 0, 0, 0.0026], ["Cu", "8c", 0.0772, 0.5014, 0.0033], ["Ga", "4b", 0.25, 0.5703, 0.9711], ["O", "4b", 0.25, 0.6246, 0.6252], ["O", "8c", 0.0669, 0.2481, 0.2524], ["O", "8c", 0.07, 0.7495, 0.7528], ["O", "8c", 0.1781, 0.0514, 0.5366]]}}, "values": {"formation_energy_eV_per_atom": -2.338, "energy_above_hull_meV_per_atom": 0, "cohesive_energy_eV_per_atom": 5.26, "band_gap_eV": 0.42, "gap_is_direct": false, "least_direct_gap_eV": 0.96, "density_g_per_cm3": 5.91, "volume_Å3_per_atom": 13.47, "magnetic_order": "antiferromagnetic", "kind_of_order_is_decided_in_this_method": true, "net_moment_μB_per_formula_unit": 0.0, "dimensions_of_bonding": 3, "is_polar": true, "nearest_neighbours_Å": {"Ga–O": 1.83, "Cu–O": 1.95, "Sr–O": 2.47, "La–O": 2.49}, "neighbours": {"Sr": "9 O at 2.47 to 3.21 Å and 3 Cu (1 at 3.20, 1 at 3.21 and 1 at 3.25 Å) [1 more O at 3.74 Å]", "La": "8 O at 2.49 to 2.55 Å [LaO₈ cube]", "Cu": "5 O (4 at 1.95 to 1.97 and 1 at 2.32 Å) [CuO₅ square pyramid]", "Ga": "4 O (2 at 1.83, 1 at 1.89 and 1 at 1.90 Å) [GaO₄ tetrahedron, angles 104 to 132°]", "O1": "2 Ga at 1.89 and 1.90 Å (126° apart) and 2 Sr at 2.47 Å", "O2 and O3": "2 Cu at 1.95 to 1.97 Å (166 to 170° apart), 2 La at 2.49 to 2.55 Å and 2 Sr at 2.72 to 2.79 Å", "O4": "1 Ga at 1.83 Å, 1 Cu at 2.32 Å and 4 Sr at 2.49 to 3.21 Å"}, "shortest_distances_of_other_pairs_Å": {"La–Cu": 3.26, "Sr–Ga": 3.35, "Ga–Ga": 3.38, "Sr–La": 3.54, "Cu–Cu": 3.6, "Sr–Sr": 3.76, "La–La": 3.9, "Cu–Ga": 4.0}, "lowest_mixture_of_other_formulas": [{"formula": "SrCuO2", "space_group": "Cmcm", "share_of_atoms": 0.554, "formation_energy_eV_per_atom": -1.941, "structure_is_from": "the Materials Project"}, {"formula": "La4Ga2O9", "space_group": "P2_1/c", "share_of_atoms": 0.231, "formation_energy_eV_per_atom": -3.22, "structure_is_from": "the Materials Project"}, {"formula": "SrLaGa3O7", "space_group": "Cmm2", "share_of_atoms": 0.185, "formation_energy_eV_per_atom": -2.684, "structure_is_by_analogy": true}, {"formula": "CuO", "space_group": "C2/c", "share_of_atoms": 0.031, "formation_energy_eV_per_atom": -0.771, "structure_is_from": "the Materials Project"}], "energy_above_that_mixture_meV_per_atom": -1}, "notes_on_the_results": {"notes": ["Through its 9 O, Sr shares faces with 4 Sr, 1 La and 4 Cu, edges with 2 Ga, and corners with 5 Sr, 4 La and 2 Ga. Through its 8 O, La shares faces with 2 Sr, edges with 4 La and 8 Cu, and corners with 8 Sr. Through its 5 O, Cu shares faces with 4 Sr, edges with 4 La, and corners with 4 Cu (Cu–O–Cu 166 to 170°) and 1 Ga. Through its 4 O, Ga shares edges with 4 Sr, and corners with 4 Sr, 2 Cu and 2 Ga (Ga–O–Ga 126°).", "The formation energy is relative to fcc Sr (ferromagnetic in r²SCAN, unlike the real metal; the moments lower that metal by about 8 meV per Sr atom), double hcp La, fcc Cu, α-Ga and O₂ molecules.", "The relaxed crystal is itself among the listed phases, one from the Materials Project, and the Materials Project or the COD lists a sample in its space group.", "The band gap is indirect, from the zone-boundary point k = (0.5, 0.5, 0) to the zone-boundary point k = (0, 0.5, 0.5). The least direct gap lies at the zone-boundary point k = (0, 0.5, 0.5). Here k is in the reciprocal axes of the conventional cell.", "Without a U, the gap in r²SCAN of a compound with moments on an open d shell can be several times too narrow."]}, "run_times": {"relaxation_and_ground_state": ["The learned potential PET-MAD, first guess at the structure, which DFT may not use (26 atoms): 16 s on 4 vCPUs (AMD EPYC).", "r²SCAN single point, 4 runs (26 atoms): from 28 s (72 k-points, light settings) to 69 s (25 k-points, spin-polarised) on 4 vCPUs (AMD EPYC), summing to 3.3 min.", "r²SCAN single point, 15 runs (spin-polarised): from 24 s (26 atoms, 72 k-points, light settings) to 1.8 min (26 atoms, 243 k-points) on 16 vCPUs (AMD EPYC), summing to 13 min.", "r²SCAN relaxation, 4 runs (26 atoms, spin-polarised): from 72 s (147 k-points, 5 steps) to 95 s (147 k-points, 7 steps) on 16 vCPUs (AMD EPYC), summing to 5.3 min.", "r²SCAN single point (26 atoms, 72 k-points, spin-polarised, light settings): 4.8 min on 16 vCPUs (AMD EPYC).", "r²SCAN single point with band energies, 2 runs (26 atoms, 147 k-points, spin-polarised): 87 s (bands at 54 k-points) and 1.9 min (bands at 124 k-points) on 16 vCPUs (AMD EPYC).", "Together these used 7.4 vCPU-hours."]}}